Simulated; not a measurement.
{"formula": "Rb2CeAcTe4", "space_group": "P2/m", "property": "Bader charges", "method": {"name": "r²SCAN+rVV10, with Bader's analysis of the density", "program": "our DFT code", "known_error": "In our tests on over 100 crystals, our DFT code's and VASP's mean charges of an element differed by 0.01 e in the median, and by about 0.3 e at most, in perchlorates, where our DFT code's match a calculation with all the electrons."}, "notes": ["A Bader charge is not an oxidation state: in a salt it's usually smaller, and in an alloy it also counts how the atoms share the space.", "Our own script averages the atoms' charges, and gives any maximum of the density on a bond between two like atoms of a non-metal or metalloid to those atoms.", "The values leave out spin–orbit coupling.", "The remaining notes are on the crystal's structure and ground state.", "r²SCAN leaves the 4f electron of trivalent Ce at the Fermi level, which can make an insulator a metal. A partly filled 4f shell has several states in r²SCAN, and a calculation can end in one that is up to 0.1 eV per atom above the lowest.", "r²SCAN+rVV10 can choose the wrong magnetic order, or give one to a crystal that really has none."], "caution": "The crystal's structure or ground state is in some doubt; see the notes after the results.", "structure": {"cell": {"a": 8.248, "b": 4.762, "c": 8.864, "beta": 108.06}, "sites": [["Rb", "1a", 0, 0, 0], ["Rb", "1e", 0.5, 0.5, 0], ["Ce", "1f", 0, 0.5, 0.5], ["Ac", "1g", 0.5, 0, 0.5], ["Te", "2m", 0.2281, 0, 0.7097], ["Te", "2n", 0.253, 0.5, 0.2852]], "relaxed_in": "r²SCAN+rVV10", "starting_structure": "a calculated one from the Alexandria database"}, "values": {"mean_charges_e": {"Rb": 0.78, "Ce": 1.74, "Ac": 1.92, "Te": -1.31}, "mean_basin_volumes_Å3": {"Rb": 30.4, "Ce": 23.5, "Ac": 27.6, "Te": 54.8}}, "ground_state": {"method": "r²SCAN+rVV10", "program": "our DFT code", "energy_above_hull_meV_per_atom": 4, "magnetic_order": "antiferromagnetic"}, "notes_on_the_results": {"notes": ["The remaining notes are on the crystal's structure and ground state.", "Beside the open 4f shell of trivalent Ce, the gap in r²SCAN+rVV10 usually opens at the 4f levels, and one of this size was typically a third of HSE06's in our tests."]}, "run_times": {"this_property": ["Our DFT code, r²SCAN+rVV10 single point with Bader charges (16 atoms, 64 k-points, spin-polarised): 1.8 min on 16 vCPUs (Intel Xeon)."]}}